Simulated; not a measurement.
{"formula": "Ba2SiO4", "space_group": "Pnma", "property": "Seebeck coefficient against doping and temperature", "of": {"carriers": "electrons"}, "method": {"name": "Boltzmann equation at a constant relaxation time, on HSE06's bands with spin–orbit coupling, as our own script fitted them to its levels and r²SCAN's", "program": "The DFT code and BoltzTraP2 26.3.1", "known_error": "In our only tests with gaps over 1 eV in r²SCAN, on three oxides and TiCoSb, whose gaps reach 2.2 eV, it fell short of all 14 measured coefficients, typically by a third."}, "notes": ["BoltzTraP2 interpolated the bands from 182 k-points that symmetry leaves distinct, and misses further points near the edges by about 2 meV.", "Each mass is that of one parabolic band with as many electrons and the same conductivity or Seebeck coefficient.", "The values without an axis are for grains of all orientations side by side.", "While one sign of carrier conducts, the coefficient depends on how the relaxation time changes with energy, and not on its length. The second set of values has scattering in proportion to the density of states, which in doped crystals missed measurements by more, nearly always falling short, and sometimes had the wrong sign.", "Doping only moves the Fermi level in the static crystal's bands, which is crude at 10²¹ per cm³. Phonon drag and polarons are left out, and whether the crystal can be so doped or so heated isn't calculated.", "The remaining notes are on the crystal's structure and ground state.", "The gap in r²SCAN is typically 20 to 30% too narrow, by our tests."], "caution": "Some of these results are doubtful; see the notes after them.", "structure": {"cell": {"a": 7.521, "b": 5.802, "c": 10.257}, "sites": [["Ba", "4c", 0.0086, 0.25, 0.1943], ["Ba", "4c", 0.339, 0.25, 0.9155], ["Si", "4c", 0.272, 0.25, 0.5794], ["O", "4c", 0.1941, 0.25, 0.4291], ["O", "4c", 0.4885, 0.25, 0.584], ["O", "8d", 0.1928, 0.0189, 0.6498]], "relaxed_in": "r²SCAN", "starting_structure": "a guess, made by putting other elements into another crystal's structure, and relaxing or resizing it with learned potentials"}, "values": {"net_doping_per_cm3": [1e+18, 1e+19, 1e+20, 1e+21], "seebeck_coefficient_microvolt_per_K": {"300 K": [-464, -271, -117, -40], "600 K": [-573, -377, -195, -85], "900 K": [-647, -450, -261, -126]}, "seebeck_coefficient_with_scattering_by_density_of_states_microvolt_per_K": {"300 K": [-400, -209, -68, 36], "600 K": [-497, -301, -124, 15], "900 K": [-556, -359, -170, -15]}, "seebeck_coefficient_by_axis_microvolt_per_K": {"a": {"300 K": [-463, -270, -114, -59], "600 K": [-577, -381, -202, -108], "900 K": [-662, -465, -278, -144]}, "b": {"300 K": [-466, -274, -122, -49], "600 K": [-584, -388, -207, -101], "900 K": [-666, -469, -281, -146]}, "c": {"300 K": [-462, -270, -114, -8], "600 K": [-561, -364, -178, -36], "900 K": [-616, -418, -226, -68]}}, "conductivity_over_relaxation_time_1e18_per_ohm_m_s": {"300 K": [0.039, 0.39, 3.9, 26], "600 K": [0.037, 0.37, 3.6, 25], "900 K": [0.032, 0.32, 3.1, 23]}, "conductivity_over_relaxation_time_by_axis_1e18_per_ohm_m_s": {"a": {"300 K": [0.028, 0.28, 2.8, 22], "600 K": [0.027, 0.27, 2.6, 21], "900 K": [0.024, 0.24, 2.4, 20]}, "b": {"300 K": [0.041, 0.41, 4.2, 35], "600 K": [0.041, 0.41, 4.1, 33], "900 K": [0.038, 0.38, 3.8, 31]}, "c": {"300 K": [0.048, 0.48, 4.7, 22], "600 K": [0.044, 0.44, 4.1, 20], "900 K": [0.034, 0.34, 3.2, 17]}}, "fermi_level_above_the_conduction_band_bottom_eV": {"300 K": [-0.07, -0.01, 0.09, 0.32], "600 K": [-0.21, -0.08, 0.06, 0.29], "900 K": [-0.37, -0.19, 0.0, 0.25]}, "conductivity_mass_in_electron_masses": {"300 K": [0.72, 0.72, 0.73, 1.1], "600 K": [0.75, 0.76, 0.78, 1.1], "900 K": [0.87, 0.87, 0.91, 1.2]}, "seebeck_mass_in_electron_masses": {"300 K": [0.79, 0.81, 0.94, 1.4], "600 K": [0.93, 0.94, 0.99, 1.5], "900 K": [1.1, 1.1, 1.2, 1.6]}, "highest_power_factor_over_relaxation_time_1e10_W_per_m_K2_s": {"300 K": 5.4, "600 K": 18, "900 K": 36}, "doping_at_that_power_factor_per_cm3": {"300 K": 1e+20, "600 K": 1e+21, "900 K": 1e+21}, "seebeck_coefficient_at_that_power_factor_microvolt_per_K": {"300 K": -99, "600 K": -85, "900 K": -126}, "with_a_coefficient_of_at_least_100_microvolt_per_K": {"highest_power_factor_over_relaxation_time_1e10_W_per_m_K2_s": {"300 K": 5.4, "600 K": 16}, "doping_at_that_power_factor_per_cm3": {"300 K": 1e+20, "600 K": 5e+20}, "seebeck_coefficient_at_that_power_factor_microvolt_per_K": {"300 K": -101, "600 K": -101}}, "gap_of_these_bands_eV": 6.42}, "ground_state": {"method": "r²SCAN", "program": "dft", "energy_above_hull_meV_per_atom": 0, "magnetic_order": "none"}, "notes_on_the_results": {"notes": ["The bands are r²SCAN's, corrected by a fit to HSE06's own levels at 48 k-points. Near the edges the fit misses a point that is left out of it by about 16 meV, on average.", "The bands have a gap of 6.42 eV, against a gap of 5.40 eV in r²SCAN with spin–orbit coupling.", "Within 0.3 eV of their bottom, the conduction bands have minima at Γ (one valley) and at Γ (one valley, 0.07 eV higher). Near the conduction band's bottom the fit misses one of HSE06's own levels by 63 meV, so a valley there may be only the fit's, and the electrons' masses and coefficients may be well off.", "The highest power factor is sought among the dopings of 10¹⁷ to 10²¹ per cm³ that give the coefficient the carriers' own sign, and leave the Fermi level within 0.5 eV of the gap. At 600 and 900 K it is still rising at one of those limits. At 300 and 600 K its coefficient is under 100 μV/K in size, so the carriers' own conduction of heat would leave a poor thermoelectric.", "The remaining notes are on the crystal's structure and ground state.", "The crystal's relaxation began in space group P2_1/c with 28 atoms in the primitive cell, and ended within 0.03 Å of the higher symmetry of space group Pnma."]}, "run_times": {"this_property": ["r²SCAN+SOC single point with band energies, 7 runs (28 atoms, 24 k-points): from 14 s (bands at 11 k-points) to 66 s (bands at 57 k-points) on 16 vCPUs, summing to 4.2 min.", "Gaussian-process model of a hybrid's correction to the bands, 4 runs: 2 to 3 s each on 4 vCPUs (AMD EPYC), summing to 10 s.", "HSE06+SOC single point with band energies, 6 runs (28 atoms, 12 k-points, light settings): from 1.8 min (bands at 6 k-points) to 3.1 min (bands at 9 k-points) on 32 vCPUs (Intel Xeon), summing to 15 min.", "BoltzTraP2, band interpolation and Boltzmann transport (28 atoms, 30 bands, 182 irreducible k-points): 9 s on 4 vCPUs (AMD EPYC).", "BoltzTraP2, band interpolation and search for valleys (28 atoms, 30 bands, 182 irreducible k-points): 4 s on 4 vCPUs (AMD EPYC).", "Together these used 9.0 vCPU-hours."]}}